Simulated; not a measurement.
{"formula": "HfPdSn", "space_group": "F-43m", "property": "a structure, formation energy and energy above competing phases from up to four learned potentials", "method": {"name": "a look by learned potentials, starting from the crystal as relaxed in r²SCAN", "program": "UPET 0.3.1; MACE 0.3.16; ASE 3.30", "run_in": "the learned potential PET-MAD", "as_run": ["Learned potentials relaxed the crystal again, with its symmetry kept, so the structure and all values here come from their relaxations and not from DFT's. They give no moments and no gap. This is PET-MAD's structure."], "in_general": "Up to four learned potentials, and not DFT, relax the crystal, its elements and its likeliest competing phases: PET-MAD 1.6 and PET-OMATPES, which learned r²SCAN, and PET-OMat and MACE-MPA-0, which learned PBE. The first that suits it gives the values. None has dispersion or tells magnetic orders apart. For nine in ten dense, nonmagnetic crystals, volume was within 1% of r²SCAN's, and energy above competing phases within 25 meV per atom. ASE relaxes each structure, and our own scripts compare their energies. A gas is taken as a solid, with a fixed correction to r²SCAN's gas in the potentials that learned that functional."}, "notes": ["potential | learned from | space group | volume (Å³ per atom) | formation energy (eV per atom) | height above the lowest mixture (meV per atom)", "Fixed settings of the potentials' relaxations of a crystal and its competing phases, unless a run says otherwise: BFGS moves the atoms and the cell together, in steps of up to 0.15 Å, until the forces are under 0.003 eV/Å or ten energies in a row lie within 0.04 meV per atom. It stops after 300 steps, or fewer in a cell of over 20 atoms, and has then settled only if its energy moved by under 2 meV per atom in the last fifth of those steps."], "structure": {"cell": {"a": 6.323}, "sites": [["Hf", "4a", 0, 0, 0], ["Pd", "4c", 0.25, 0.25, 0.25], ["Sn", "4b", 0.5, 0.5, 0.5]], "relaxed_in": "r²SCAN", "starting_structure": "a measured one from the Crystallography Open Database"}, "values": {"volume_in_a_learned_potential_at_its_own_relaxed_structure_in_Å³_per_atom": 21.01, "formation_energy_in_a_learned_potential_at_its_own_relaxed_structures_in_eV_per_atom": -0.768, "energy_above_competing_phases_in_a_learned_potential_at_its_own_relaxed_structures_in_meV_per_atom": -169}, "notes_on_the_results": {"notes": ["Learned potentials relaxed the crystal again, with its symmetry kept, so the structure and all values here come from their relaxations and not from DFT's. They give no moments and no gap. This is PET-MAD's structure.", "Relaxed HfPdSn: space group F-43m, 3 atoms in the primitive cell, 21.01 Å³ per atom, 10.63 g/cm³", "{\"group\": \"F-43m\", \"cell\": {\"a\": 6.317}, \"sites\": [[\"Hf\", \"4a\", 0, 0, 0], [\"Pd\", \"4c\", 0.25, 0.25, 0.25], [\"Sn\", \"4b\", 0.5, 0.5, 0.5]]}", "Neighbours: Hf has 4 Pd at 2.74 Å and 6 Sn at 3.16 Å. Pd has 4 Sn at 2.74 Å and 4 Hf at 2.74 Å. Sn has 4 Pd at 2.74 Å and 6 Hf at 3.16 Å.", "PET-MAD | r²SCAN | F-43m | 21.01 | −0.768 | −169", "PET-OMATPES | r²SCAN | F-43m | 21.02 | −0.777 | −173", "PET-OMat | PBE | F-43m | 21.44 | −0.718 | −132", "MACE-MPA-0 | PBE | F-43m | 21.54 | −0.711 | −112", "Each potential's energies are on its own scale. It relaxed the elements too, and the listed phases that were likeliest to compete: 17 compounds of other formulas. In PET-MAD the energy above these competing phases is −169 meV per atom, which is the height above the mixture.", "In PET-MAD and PET-OMat, the lowest mixture is 67% Pd₂HfSn (structure by analogy, space group Fm-3m), 25% Hf₅Sn₄ (from the Materials Project, space group P6_3/mcm) and 8% HfSn₂ (structure by analogy, space group Fddd), by atoms. In PET-OMATPES, it is 63% Pd₂HfSn (structure by analogy, space group Fm-3m), 32% Hf₅Sn₄ (from the Materials Project, space group P6_3/mcm) and 5% PdSn₂ (structure by analogy, space group Fm-3m), by atoms. In MACE-MPA-0, it is 42% Hf₂Pd₂Sn (structure by analogy, space group P4_2/mnm), 33% Pd₂HfSn (structure by analogy, space group Fm-3m) and 25% HfSn₂ (structure by analogy, space group Fddd), by atoms.", "Relaxing the crystal took 2 steps in PET-MAD, 2 steps in PET-OMATPES (from PET-MAD's result), 3 steps in PET-OMat and 3 steps in MACE-MPA-0."]}, "run_times": {"this_calculation": ["The learned potentials MACE-MPA-0, PET-MAD, PET-OMat and PET-OMATPES, relaxation in each, 23 runs: from 13 s (3 atoms) to 31 s (12 atoms) on 4 vCPUs (AMD EPYC), summing to 8.4 min."]}}